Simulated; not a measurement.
{"formula": "BiCuMo2O8", "space_group": "P1", "property": "Pockels effect", "method": {"name": "r²SCAN perturbation theory for χ⁽²⁾, the Raman tensors, the Born charges and the vibrations at Γ, in a clamped cell at 0 K and at low optical frequency", "program": "The DFT code, with our own scripts for combining those by Veithen, Gonze and Ghosez's formula", "known_error": "In our tests on three crystals whose gaps in r²SCAN are under 1.5 eV, CdSe's r was 0.9 times the measured one, GaAs's 1.4 times, and CuCl's had the wrong sign."}, "notes": ["r is in Voigt's notation, with x along a and y in the plane of a and b. Symmetry gives the entries that aren't listed, and all change sign in the inverted crystal.", "Each largest value is over all polarisations of the light and directions of the field. The field's sense, which isn't given, is the one that makes r positive, and its parts' signs follow that.", "A field E changes the refractive index n by −n³rE/2.", "Copper's filled 3d levels lie too high in r²SCAN, which often makes the gap far too narrow, so the electrons' response may be several times too large.", "The electrons' and the ions' parts are given for the six largest entries only.", "Where a cation has a lone pair, as Pb, Bi and Sn can, r²SCAN can greatly overstate the polar distortion, as it did in PbTiO₃ and Sn₂P₂S₆.", "The tests that give the known error had no compound of Bi.", "The values leave out spin–orbit coupling.", "The remaining notes are on the crystal's structure and ground state.", "r²SCAN binds monovalent Cu in oxides too weakly against divalent Cu and the metal, by about 0.1 eV for each Cu atom in our test against measurement. So it makes Cu₂O unstable against CuO and Cu, though the real one is stable.", "r²SCAN puts Cu's and Ag's filled d levels too high, so such a compound's gap is typically 0.8 to 1.5 eV too narrow, and can close."], "structure": {"cell": {"a": 4.985, "b": 6.056, "c": 6.143, "alpha": 110.06, "beta": 92.56, "gamma": 112.6}, "sites": [["Bi", "1a", 0, 0, 0], ["Cu", "1a", 0.4731, 0.9831, 0.4766], ["Mo", "1a", 0.2372, 0.4673, 0.6696], ["Mo", "1a", 0.7626, 0.5329, 0.3332], ["O", "1a", -0.0066, 0.2525, 0.7798], ["O", "1a", 0.0201, 0.753, 0.2311], ["O", "1a", 0.0374, 0.6939, 0.6668], ["O", "1a", 0.4496, 0.2918, 0.5222], ["O", "1a", 0.4982, 0.7246, 0.9261], ["O", "1a", 0.5091, 0.2792, 0.0737], ["O", "1a", 0.5495, 0.7091, 0.4764], ["O", "1a", 0.961, 0.3069, 0.3402]], "relaxed_in": "r²SCAN", "starting_structure": "a calculated one from the Alexandria database"}, "values": {"largest_r_pm_per_V": 17.2, "largest_n3r_pm_per_V": 423, "largest_n3r_over_the_permittivity_along_the_field_pm_per_V": 10.8, "of_the_largest_r": {"light_polarised": "at θ = 84° from z and φ = 141° from x", "field": "at θ = 57° from z and φ = 15° from x", "electrons_part_pm_per_V": 2.73, "ions_part_pm_per_V": 14.5, "clamped_permittivity_along_the_field": 65.6, "vibrations_that_give_most": [{"frequency_cm-1": 34, "part_pm_per_V": 13.0, "kinetic_energy": "86% on Cu"}]}, "of_the_largest_n3r_over_the_permittivity": {"light_polarised": "at θ = 78° from z and φ = 149° from x", "field": "at θ = 63° from z and φ = −31° from x", "refractive_index": 2.906, "r_pm_per_V": 13.4, "electrons_part_pm_per_V": 3.07, "ions_part_pm_per_V": 10.4, "clamped_permittivity_along_the_field": 30.2, "vibrations_that_give_most": [{"frequency_cm-1": 34, "part_pm_per_V": 9.04, "kinetic_energy": "86% on Cu"}]}, "r_pm_per_V": {"r11": 12.1, "r23": 8.77, "r21": 5.66, "r13": 4.59, "r61": -4.44, "r22": 4.12, "r63": -2.99, "r62": -2.79, "r51": -2.2, "r53": -1.41, "r31": 1.26, "r32": 1.17, "r33": 1.09, "r52": -0.97, "r12": -0.92, "r41": -0.89, "r42": -0.72, "r43": -0.18}, "electrons_parts_pm_per_V": {"r11": 2.66, "r23": 0.46, "r21": -1.08, "r13": -1.01, "r61": -2.32, "r22": 0.48}, "ions_parts_pm_per_V": {"r11": 9.45, "r23": 8.31, "r21": 6.75, "r13": 5.6, "r61": -2.13, "r22": 3.64}, "refractive_indices_for_light_polarised": {"at θ = 30° from z and φ = −89° from x": 2.375, "at θ = 78° from z and φ = 24° from x": 2.786, "at θ = 64° from z and φ = 121° from x": 2.958}}, "ground_state": {"method": "r²SCAN", "program": "dft", "energy_above_hull_meV_per_atom": 14, "magnetic_order": "none"}, "notes_on_the_results": {"notes": ["The electrons' response keeps r²SCAN's own gap, which is about 1.0 eV on its k-mesh, though a mesh can miss the band edges. The cell is clamped, as above its acoustic resonances, so the part that a piezoelectric strain adds is left out.", "An assumed error of 0.06 eV/Å² in the force constants could change the largest r by about 3.44 pm/V.", "The product n³r is largest for about the same light and field as r.", "An assumed error of 0.06 eV/Å² in the force constants could change the r in the largest n³r over the permittivity by about 2.37 pm/V."]}, "run_times": {"this_property": ["r²SCAN DFPT Raman tensors and χ⁽²⁾ with their ground state (12 atoms, 80 k-points, further k-points of its own for the field's response): 6.3 min on 16 vCPUs (Intel Xeon).", "r²SCAN DFPT Γ-point phonons, permittivity and Born charges with their ground state (12 atoms, 160 k-points, further k-points of its own for the field's response): 81 s on 16 vCPUs (AMD EPYC).", "r²SCAN DFPT Γ-point phonons with their ground state (12 atoms, 560 k-points): 4.4 min on 16 vCPUs (AMD EPYC).", "Together these used 3.2 vCPU-hours."]}}